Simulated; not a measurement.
{"formula": "Ta4FeP", "space_group": "P4/mcc", "property": "magnetocrystalline anisotropy and orbital moments", "method": {"name": "r²SCAN with spin–orbit coupling, in the projected form, by second variation, summed by tetrahedra", "program": "dft", "known_error": "On 20 ferromagnetic metals in our tests, given their measured structures and orders, it had the measured easy direction for 16 and the anisotropy constant within a factor of two for 10, but another order can reverse its sign. r²SCAN has no unique form for spins that can tilt. On 60 random magnets with small cells, in the DFT code but with smearing, older PAW data and coarser k-meshes, the spin–orbit part in its multicollinear form, which we trust less, differed from the projected form's by a median of 21%, and had the other sign for 6. In the projected form, second variation came within 10% of self-consistent runs for 56 of the 58 of those that had both."}, "notes": ["With so heavy an element, second variation can be a third off a self-consistent result.", "The anisotropy is for 0 K, and includes the dipolar energy. We haven't tested the orbital moments against measurements.", "The remaining notes are on the crystal's structure and ground state.", "A real form can lie above another if it is made at high pressure or temperature. DFT can also misrank two forms, as r²SCAN puts rutile above anatase, and hcp Co above bcc.", "r²SCAN puts the magnetic metals Cr, Fe and Co too low in energy beside many of their compounds, so one that has been made can seem unstable, most of all where that element is among its competing phases.", "r²SCAN can give a metal moments that are too large, or that the real one lacks, and can choose the wrong order."], "caution": "The crystal's structure or ground state is in some doubt; see the notes after the results.", "structure": {"cell": {"a": 6.153, "c": 4.949}, "sites": [["Ta", "8m", 0.159, 0.3335, 0], ["Fe", "2a", 0, 0, 0.25], ["P", "2c", 0.5, 0.5, 0.25]], "relaxed_in": "r²SCAN", "starting_structure": "a calculated one from the Materials Project"}, "values": {"anisotropy_constant_MJ_per_m3": -2.98, "anisotropy_energy_meV_per_magnetic_atom": -1.7, "easy_plane_at_right_angles_to": "c", "direction_is_clear_of_the_k_point_error": true, "orbital_moments_μB": {"spins along c": {"Ta": -0.004, "Fe": 0.106}, "spins along a": {"Ta": 0.005, "Fe": 0.063}}}, "ground_state": {"method": "r²SCAN", "program": "dft", "energy_above_hull_meV_per_atom": 148, "magnetic_order": "antiferromagnetic", "kind_of_order_is_decided_in_this_method": false}, "notes_on_the_results": {"notes": ["In the calculated order, spins are parallel out to 4.95 Å, and opposed in all of the Fe–Fe pairs at 6.15 Å and in all at 6.63 Å. The real crystal's pattern can be another.", "Spin–orbit coupling is added to the collinear state by second variation. In r²SCAN the spin moments within atomic spheres are Fe ±1.40 μB.", "The spins lie in the plane at right angles to c. Along c they cost 1.74 meV per magnetic atom more, so K = −2.98 MJ/m³, to within about 0.44 from the k-points and how they are summed.", "In meV per magnetic atom, the energy along a less that along c is made of −1.25 from spin–orbit coupling in second variation with smearing, −0.51 from removing the smearing and +0.02 from the dipolar fields between the atoms (without a sample's shape). Half the change in each element's spin–orbit energy is Ta −0.85, Fe −0.38, P +0.00. That splits what two elements cause together equally between them, and would add up to the first part if second order were exact.", "Orbital moments are means over a site's atoms, projected on orthogonalised (Löwdin) atomic orbitals, in second variation, and positive where parallel to the atom's spin.", "The dipolar part is summed over the spin density of the run without spin–orbit coupling. It leaves out each atom's field on itself, taking an atom to be all the points that lie nearest to it.", "In its projected form, r²SCAN sees the spin density only along the direction that is being tested, so a tilt of the spins away from that direction has no exchange field.", "The finest k-mesh has 2,916 points. The directions' energies are summed on it by tetrahedra, which have no smearing but converge more slowly with the k-mesh. The density, the spin and orbital moments and the elements' shares have a Gaussian smearing of 0.1 eV. The PAW data and the cutoff, of 561 eV, are the defaults of the DFT code.", "The remaining notes are on the crystal's structure and ground state.", "The crystal lies 148 meV per atom above another structure of this formula, one from our own calculations in space group P4/nbm.", "The magnetic order is undecided, since the lowest states are too close to rank with confidence."]}, "run_times": {"this_property": ["r²SCAN single point (24 atoms, 108 k-points, spin-polarised): 61 s on 8 vCPUs (Intel Xeon).", "NumPy and SciPy, dipolar sum over the spin density: 14 s on 8 vCPUs (Intel Xeon).", "r²SCAN single point with force-theorem magnetic anisotropy, continued from the converged state, 2 runs (24 atoms, 108 k-points, spin-polarised): 22 min (864-point k-mesh for the non-self-consistent bands) and 26 min (2,916-point k-mesh for the non-self-consistent bands) on 8 vCPUs (Intel Xeon).", "Together these used 6.5 vCPU-hours."]}}